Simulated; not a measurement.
{"formula": "BaHgGeSe4", "space_group": "Ama2", "property": "effective masses", "method": {"name": "r²SCAN+rVV10 without spin–orbit coupling or phonons, as the bare bands' conductivity masses, averaged over each edge's carriers at 300 K", "program": "The DFT code and BoltzTraP2 26.3.1", "known_error": "In our tests against HSE06 with spin–orbit coupling, r²SCAN's mean masses were 8% off for the electrons of 12 semiconductors and 13% off for the holes of nine, which were mostly too light."}, "notes": ["A carrier's mass is the harmonic mean over directions.", "The distance to the next band is the least at one k-point, among the states within 0.1 eV of the edge.", "Spin–orbit coupling on its heavy atoms can change the masses markedly.", "Coordinates of k are in the reciprocal axes of the conventional cell.", "The remaining notes are on the crystal's structure and ground state.", "The gap in r²SCAN+rVV10 is typically 20 to 30% too narrow, by our tests."], "structure": {"cell": {"a": 11.247, "b": 11.048, "c": 6.732}, "sites": [["Ba", "4a", 0, 0, 0], ["Hg", "4b", 0.25, 0.1703, 0.4333], ["Ge", "4b", 0.25, 0.2837, 0.9789], ["Se", "4b", 0.25, 0.0985, 0.7939], ["Se", "4b", 0.25, 0.4383, 0.745], ["Se", "8c", 0.0826, 0.2721, 0.1927]], "relaxed_in": "r²SCAN+rVV10", "starting_structure": "a measured one from the Crystallography Open Database"}, "values": {"electron_mass_mₑ": 0.48, "electron_masses_by_direction_mₑ": {"along c": 0.42, "along a": 0.44, "along b": 0.61}, "electron_density_of_states_mass_mₑ": 0.47, "effective_density_of_conduction_states_at_300_K_per_cm3": 8e+18, "conduction_bottom_at": "zone-boundary point k = (0, 1, 0)", "distance_to_the_next_conduction_band_eV": 0.79, "hole_mass_mₑ": 0.8, "hole_masses_by_direction_mₑ": {"along b": 0.4, "along c": 1.1, "along a": 2.9}, "hole_density_of_states_mass_mₑ": 1.0, "effective_density_of_valence_states_at_300_K_per_cm3": 2.6e+19, "valence_top_at": "zone-boundary point k = (0, 1, 0)", "distance_to_the_next_valence_band_eV": 0.02}, "ground_state": {"method": "r²SCAN+rVV10", "program": "dft", "energy_above_hull_meV_per_atom": 0, "magnetic_order": "none"}, "run_times": {"this_property": ["r²SCAN+rVV10 single point with band energies, 6 runs (14 atoms, 24 k-points): from 30 s (bands at 32 k-points) to 83 s (bands at 250 k-points) on 16 vCPUs (AMD EPYC), summing to 5.3 min.", "BoltzTraP2, band interpolation and Boltzmann transport (14 atoms, 5 bands, 504 irreducible k-points): 9 s on 4 vCPUs (Intel Xeon).", "Together these used 86 vCPU-minutes."]}}